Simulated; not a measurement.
{"formula": "MnRh6Ir", "space_group": "P4/mmm", "property": "relaxed structure and formation energy", "method": {"name": "r²SCAN", "program": "dft", "known_error": "On magnetic metals in our tests, it missed measured formation enthalpies by 0.08 eV per atom and volumes by 2% on average. Its competing phases and elements may have used any of our builds. Put on one zero, their energies agreed within 0.13 meV per atom in nine of ten, but about one magnetic run in fifty ended in another state."}, "notes": ["A learned potential took the relaxation's first steps, and DFT finished it. No distortion of lower symmetry was looked for, except any that an order of spins or orbitals brings, so the crystal may be unstable against one.", "The values with spin–orbit coupling rest on a further run, with no atom moved and the spins started along c. All the others leave it out.", "The hull is built from a list of measured and predicted phases of these elements, in the same method. Most of those were relaxed by a learned potential and then loosely by DFT, which in a few left the potential's cell as it was.", "In our tests the cohesive energies of 22 transition metals missed by 0.4 eV per atom on average, and a compound carries its elements' errors in proportion.", "The states at the Fermi level are averaged over about 0.1 eV.", "A label such as Rh1 counts that element's sites, in the structure's order.", "The formation energy is relative to antiferromagnetic δ-Mn (lower in r²SCAN than its usual form), fcc Rh and fcc Ir.", "Our list of phases has no other structure of this formula, so none was compared.", "r²SCAN can give a metal moments that are too large, or that the real one lacks, and can choose the wrong order."], "structure": {"cell": {"a": 5.379, "c": 3.814}, "sites": [["Mn", "1a", 0, 0, 0], ["Rh", "2f", 0, 0.5, 0], ["Rh", "4k", 0.2517, 0.2517, 0.5], ["Ir", "1c", 0.5, 0.5, 0]], "relaxed_in": "r²SCAN", "before_relaxation": {"source": "a calculated one from the Alexandria database", "space_group": "P4/mmm", "cell": {"a": 5.423, "c": 3.84}, "sites": [["Mn", "1a", 0, 0, 0], ["Rh", "2f", 0, 0.5, 0], ["Rh", "4k", 0.2505, 0.2505, 0.5], ["Ir", "1c", 0.5, 0.5, 0]]}}, "values": {"formation_energy_eV_per_atom": -0.122, "energy_above_hull_meV_per_atom": 10, "cohesive_energy_eV_per_atom": 5.5, "band_gap_eV": 0.0, "states_at_fermi_level_per_eV_per_atom": 0.96, "unenhanced_sommerfeld_coefficient_mJ_per_K2_per_mol_of_atoms": 2.26, "density_g_per_cm3": 13.01, "volume_Å3_per_atom": 13.79, "magnetic_order": "antiferromagnetic", "kind_of_order_is_decided_in_this_method": true, "net_moment_μB_per_formula_unit": 0.0, "formation_energy_with_spin_orbit_eV_per_atom": -0.127, "band_gap_with_spin_orbit_eV": 0.0, "states_at_fermi_level_with_spin_orbit_per_eV_per_atom": 0.98, "dimensions_of_bonding": 3, "is_polar": false, "nearest_neighbours_Å": {"Rh–Rh": 2.67, "Rh–Ir": 2.68, "Mn–Rh": 2.69}, "neighbours": {"Mn": "12 Rh (4 at 2.69 and 8 at 2.70 Å) [cuboctahedron]", "Rh1": "2 Mn at 2.69 Å, 2 Ir at 2.69 Å and 8 Rh at 2.69 Å [cuboctahedron]", "Rh2": "8 Rh (2 at 2.67, 4 at 2.69 and 2 at 2.71 Å), 2 Ir at 2.68 Å and 2 Mn at 2.70 Å [cuboctahedron]", "Ir": "12 Rh (8 at 2.68 and 4 at 2.69 Å) [cuboctahedron]"}, "shortest_distances_of_other_pairs_Å": {"Mn–Ir": 3.8, "Mn–Mn": 3.81, "Ir–Ir": 3.81}, "lowest_mixture_of_other_formulas": [{"formula": "MnRh7", "space_group": "Fm-3m", "share_of_atoms": 0.667, "formation_energy_eV_per_atom": -0.129, "structure_is_by_analogy": true}, {"formula": "Rh2Ir", "space_group": "Immm", "share_of_atoms": 0.25, "formation_energy_eV_per_atom": -0.025, "structure_is_from": "Alexandria"}, {"formula": "MnIr", "space_group": "P4/mmm", "share_of_atoms": 0.083, "formation_energy_eV_per_atom": -0.471, "structure_is_by_analogy": true}], "energy_above_that_mixture_meV_per_atom": 10}, "run_times": {"relaxation_and_ground_state": ["The learned potential PET-OMat, first guess at the structure, which DFT may not use (8 atoms): 11 s on 4 vCPUs (AMD EPYC).", "r²SCAN single point, 6 runs (spin-polarised): from 10 s (8 atoms, 72 k-points) to 32 s (16 atoms, 192 k-points, light settings) on 4 vCPUs (AMD EPYC), summing to 2.1 min.", "r²SCAN single point, 4 runs (16 atoms, spin-polarised): from 13 s (192 k-points, light settings) to 26 s (420 k-points) on 16 vCPUs (AMD EPYC), summing to 68 s.", "r²SCAN relaxation, 2 runs (spin-polarised): 11 s (8 atoms, 350 k-points, 5 steps) and 21 s (16 atoms, 180 k-points, 4 steps) on 16 vCPUs (AMD EPYC).", "r²SCAN single point with band energies (16 atoms, 420 k-points, bands at 202 k-points, spin-polarised): 58 s on 16 vCPUs (AMD EPYC).", "r²SCAN single point with density of states (16 atoms, 96 k-points, 768-point k-mesh for the density of states, spin-polarised): 43 s on 16 vCPUs (Intel Xeon).", "r²SCAN+SOC single point with density of states (16 atoms, 96 k-points, 768-point k-mesh for the density of states): 97 s on 16 vCPUs (AMD EPYC).", "Together these used 88 vCPU-minutes."]}}